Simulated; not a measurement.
{"material": "amorphous As₄₇Te₅₃", "nominal_atomic_percent": {"As": 47.0, "Te": 53.0}, "how_its_cells_were_made": "A learned potential (a NEP) cooled 6 melts of about 100 atoms (starting temperature 1200 K) at 0.7 K/ps, under 0.3 GPa, and another, PET-MAD, annealed them. VASP, in r²SCAN+rVV10 without spin, then relaxed each glass's atoms and volume at 0 K. The melts were cooled under a load, which was chosen to bring six trial glasses near their measured densities. So fast a quench leaves more disorder than a real glass has, and the composition may really crystallise or unmix.", "cell": "Number 6 of 6. One cell's values scatter about the glass's.", "atoms_in_the_cell": {"As": 48, "Te": 54}, "structure": {"method": "A learned potential's quench, last relaxed in r²SCAN+rVV10 by our DFT code.", "cubic_cell_side_angstrom": 14.843, "positions_angstrom": {"As": [[3.08, 9.69, 8.19], [4.45, 11.4, 4.33], [11.62, 0.14, 9.59], [12.44, 8.33, 3.21], [8.42, 5.21, 11.55], [13.89, 10.45, 6.38], [6.6, 8.24, 3.02], [11.12, 0.64, 0.3], [13.77, 8.04, 12.28], [6.53, 12.07, 5.63], [4.35, 4.87, 10.69], [0.97, 9.23, 5.39], [6.37, 4.63, 6.11], [7.11, 1.87, 9.55], [10.21, 6.49, 1.09], [8.57, 11.23, 2.29], [2.87, 0.68, 13.74], [6.76, 9.21, 9.23], [3.64, 2.52, 7.89], [4.87, 4.99, 2.62], [0.33, 0.41, 8.18], [0.33, 13.91, 12.99], [14.61, 12.33, 3.21], [1.45, 0.51, 1.33], [2.74, 14.82, 5.71], [11.49, 3.97, 1.46], [6.18, 0.92, 11.69], [11.6, 6.86, 12.67], [13.83, 12.3, 0.86], [5.68, 10.0, 14.64], [14.12, 14.71, 0.34], [4.5, 14.02, 0.16], [7.78, 2.73, 3.24], [0.72, 5.84, 9.65], [7.1, 5.04, 3.8], [2.61, 13.17, 1.59], [1.1, 3.47, 10.32], [0.74, 6.38, 12.11], [1.12, 2.75, 7.96], [5.33, 6.91, 6.56], [13.97, 0.56, 10.34], [3.79, 2.21, 5.46], [10.22, 3.43, 5.37], [5.79, 6.79, 1.11], [11.84, 9.85, 5.1], [6.18, 10.56, 2.16], [11.31, 2.93, 14.05], [3.06, 6.61, 9.38]], "Te": [[3.44, 3.19, 14.08], [12.66, 3.44, 6.56], [13.79, 7.95, 0.12], [14.06, 6.76, 4.58], [0.77, 9.92, 2.9], [11.05, 14.38, 12.14], [12.29, 6.73, 6.71], [4.32, 14.06, 3.71], [4.39, 14.82, 7.91], [7.72, 9.65, 11.58], [9.13, 9.99, 8.11], [8.67, 4.42, 0.75], [7.75, 9.77, 5.52], [10.38, 6.57, 10.35], [4.34, 6.28, 12.93], [1.72, 3.32, 4.25], [1.06, 10.37, 9.79], [7.02, 13.3, 11.27], [14.41, 3.88, 1.49], [2.49, 11.49, 6.32], [3.72, 8.39, 0.7], [13.08, 0.62, 6.54], [8.82, 4.91, 7.12], [8.47, 0.35, 0.21], [6.63, 5.78, 9.68], [4.9, 11.11, 9.51], [0.53, 0.87, 3.82], [1.22, 11.75, 14.26], [9.62, 1.03, 6.28], [5.58, 2.69, 1.49], [3.57, 0.69, 11.16], [2.16, 12.96, 10.49], [11.61, 1.7, 2.71], [6.96, 1.43, 5.45], [4.34, 8.04, 4.37], [9.14, 2.72, 10.99], [7.89, 13.34, 3.72], [4.53, 12.0, 13.32], [10.22, 10.69, 10.7], [10.26, 12.32, 6.84], [13.93, 3.23, 13.55], [13.34, 3.12, 10.48], [13.0, 12.44, 12.32], [1.01, 6.23, 0.95], [3.03, 5.66, 6.85], [11.02, 9.28, 13.71], [2.59, 8.25, 11.95], [8.31, 14.44, 8.96], [8.71, 12.45, 14.76], [10.21, 6.94, 3.69], [8.65, 8.29, 14.79], [12.13, 12.49, 8.86], [13.77, 8.66, 8.31], [12.01, 12.03, 3.65]]}}, "density": {"method": "The volume that VASP's r²SCAN+rVV10 gave after the learned potential's quench.", "known_error": "It was about 4% under the measured density in 32 chalcogenide glasses and films.", "g_per_cm3": 5.32}, "thermal_conductivity": {"method": "Calculated by the harmonic theory of Allen and Feldman, in r²SCAN+rVV10 without spin, by our plane-wave PAW DFT code. That relaxed the cell's atoms again at its volume, to 0.003 eV/Å, and found its force constants by perturbation theory, at 300 eV and Γ. They were interpolated to 4×4×4 wavevectors. The long-ranged forces of the Born charges are left out in this cell, and the levels there are smeared by 0.05 eV. A mode's diffusivity sums its couplings to the others by the heat flux, and we gave that sum's delta function a Gaussian's standard deviation of 0.3 meV, which is four spacings of the lower half of the modes. The modes have Bose–Einstein statistics, and the structure is frozen at every temperature. Anharmonicity, the long free paths of sound waves, any electrons' heat and a film's interfaces are left out.", "known_error": "It usually reads low, and it failed its check on changes. For about 35 chalcogenide glasses and films at room temperature, it gave a median of about 0.75 of the measured value, and 0.6 to 1.15 for eight in ten. Most bulk selenides read about 0.7, as did Ge₂Sb₂Te₅, the best-measured film, while one laboratory's films and two Te-rich glasses mostly read high. It followed the changes among bulk Ge–Ga–Se glasses, but among like tellurides it did worse than assuming none. Other temperatures are unchecked, and many such glasses soften or crystallise below 600 K.", "cautions": ["Some of these results are doubtful; see the notes after them."], "at_300_k_w_per_m_k": 0.141, "along_x_y_and_z_at_300_k_w_per_m_k": [0.135, 0.136, 0.153], "by_temperature_w_per_m_k": {"100 K": 0.133, "150 K": 0.138, "200 K": 0.14, "250 K": 0.141, "300 K": 0.141, "400 K": 0.142, "500 K": 0.142, "600 K": 0.142}, "notes_on_the_results": {"cautions": ["In this cell, some interpolated modes away from Γ are imaginary, and are left out.", "Its response to a field was very uneven, or off by over 10% by the program's estimate, so it was run again without the field."]}}, "run_times": ["r²SCAN+rVV10 relaxation, perturbation theory with a field and Allen–Feldman sums in our DFT code (102 atoms): 3,071 s on 16 vCPUs (AMD EPYC).", "r²SCAN+rVV10 relaxation, perturbation theory and Allen–Feldman sums in our DFT code (102 atoms): 2,804 s on 16 vCPUs (AMD EPYC)."]}